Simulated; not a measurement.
{"formula": "RbCuCdF6", "space_group": "Imma", "property": "band gap", "method": {"name": "HSE06, without phonons or spin–orbit coupling", "program": "dft", "known_error": "In our tests on 44 magnetic insulators of 3d metals, HSE06 missed the measured gap, mostly an edge of absorption, by 0.7 eV on average, and was usually too wide."}, "notes": ["Excitations within a partly filled d shell can absorb light far below this gap.", "Coordinates of k are in the reciprocal axes of the conventional cell.", "The remaining notes are on the crystal's structure and ground state.", "r²SCAN can choose the wrong magnetic order, or give one to a crystal that really has none."], "values": {"band_gap_eV": 3.43, "gap_type": "direct", "valence_top_at": "zone-boundary point k = (0, 0.5, 0.5)", "conduction_bottom_at": "zone-boundary point k = (0, 0.5, 0.5)", "least_direct_gap_eV": 3.43}, "structure": {"cell": {"a": 7.471, "b": 7.302, "c": 9.976}, "sites": [["Rb", "4e", 0, 0.25, 0.6514], ["Cu", "4a", 0, 0, 0], ["Cd", "4c", 0.25, 0.25, 0.25], ["F", "4e", 0, 0.25, 0.0389], ["F", "4e", 0, 0.25, 0.3581], ["F", "16j", 0.177, 0.0181, 0.8674]], "relaxed_in": "r²SCAN", "starting_structure": "a calculated one from the Alexandria database"}, "ground_state": {"method": "r²SCAN", "program": "dft", "energy_above_hull_meV_per_atom": 6, "band_gap_eV": 1.49, "magnetic_order": "antiferromagnetic"}, "run_times": {"this_property": ["HSE06 single point with band energies (18 atoms, 3×3×3 k-mesh, bands at 6 k-points, spin-polarised): 67 s on 16 vCPUs (Intel Xeon)."]}}